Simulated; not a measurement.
{"formula": "La2FeAlO6", "space_group": "R-3", "property": "dielectric response", "method": {"name": "r²SCAN+U (U = 2.5 eV on Fe) finite displacements for the vibrations and the Born charges, by forces and Berry phases, and HSE06 perturbation theory for the electronic permittivity, at 0 K, in its magnetic order and averaged over that order's domains", "program": "dft", "known_error": "In our tests of this method on magnetic insulators in which HSE06 gave a value, most of them with a U, the electronic permittivity was typically 5% from the measured one (12 crystals, whose mean errors reached 10%), and the static one typically 7% (15, many measured at room temperature, whose mean errors reached 21%)."}, "notes": ["Perturbation theory here doesn't take r²SCAN with spin, so the electronic permittivity is HSE06's, on the same structure.", "The indices and the reflectance, at normal incidence, hold well below the gap and above the vibrations, and the polarisability is by Clausius and Mossotti's relation. A single permittivity is a mean over directions, and the single index and the reflectance follow from the mean electronic permittivity. The principal indices are listed lowest first, and the birefringence is their spread.", "Tensors have x along a and y in the plane of a and b, and a Born tensor is that of the atom at its site's listed position, with a row for each direction of the field.", "The listed frequencies are harmonic, at Γ and transverse, with each degenerate set given once. Stability away from Γ wasn't calculated.", "The remaining notes are on the crystal's structure and ground state.", "In our tests on oxides, the gap in r²SCAN with a U missed measured ones by 0.5 eV on average, and was about as often too wide as too narrow.", "r²SCAN+U can choose the wrong magnetic order, or give one to a crystal that really has none."], "values": {"static_permittivity": 31.2, "electronic_permittivity": 4.62, "ionic_permittivity": 26.6, "refractive_index": 2.15, "principal_refractive_indices": [2.122, 2.164, 2.164], "birefringence": 0.041, "reflectance_below_the_gap": 0.133, "electronic_polarisability_Å3_per_formula_unit": 15.1, "static_permittivity_tensor": [[27.2, 0, 0], [0, 27.2, 0], [0, 0, 39.3]], "electronic_permittivity_tensor": [[4.68, 0, 0], [0, 4.68, 0], [0, 0, 4.5]], "born_charges_e": [{"site": "La", "mean": 4.32, "tensor": [[4.46, -0.12, 0], [0.12, 4.46, 0], [0, 0, 4.05]]}, {"site": "Fe", "mean": 3.58, "tensor": [[3.66, 0.23, 0], [-0.23, 3.66, 0], [0, 0, 3.42]]}, {"site": "Al", "mean": 3.44, "tensor": [[3.46, 0.02, 0], [-0.02, 3.46, 0], [0, 0, 3.39]]}, {"site": "O", "mean": -2.61, "tensor": [[-2.78, -0.02, 0.25], [-0.02, -2.57, 0.1], [0.27, 0.07, -2.49]]}], "infrared_active_frequencies_cm-1": [132, 173, 265, 289, 309, 382, 446, 450, 573, 605], "permittivity_that_each_adds": [9.19, 8.52, 0.41, 1.82, 4.72, 0.0, 1.09, 0.37, 0.21, 0.24], "other_optical_frequencies_cm-1": [36, 122, 161, 258, 413, 449, 462, 733], "highest_polar_longitudinal_frequency_cm-1": 706}, "structure": {"cell": {"a": 5.491, "c": 13.294}, "sites": [["La", "6c", 0, 0, 0.2504], ["Fe", "3a", 0, 0, 0], ["Al", "3b", 0, 0, 0.5], ["O", "18f", 0.01, 0.4496, 0.2481]], "relaxed_in": "r²SCAN+U (U = 2.5 eV on Fe)", "starting_structure": "a calculated one, made by putting other elements into a structure from the Materials Project or the Crystallography Open Database and relaxing it with the learned potential PET-OMat"}, "ground_state": {"method": "r²SCAN+U", "program": "dft", "energy_above_hull_meV_per_atom": 21, "magnetic_order": "antiferromagnetic"}, "notes_on_the_results": {"notes": ["Of the 26.6 that the ions add to the mean permittivity, 9.19 comes from the vibration at 132 cm⁻¹ (kinetic energy 49% O and 37% La), 8.52 from that at 173 cm⁻¹ (44% O, 36% La and 14% Fe) and 4.72 from that at 309 cm⁻¹ (53% O and 47% Fe). The polar vibrations' mean frequency, weighted by what each adds and taken over inverse squares, is 172 cm⁻¹.", "The lowest optical vibration's kinetic energy is 88% O and 12% La, and the highest one's 100% O.", "The structure's symmetry forbids piezoelectricity.", "For comparison, the crystal was relaxed again and calculated wholly in PBEsol, with a U of 3.5 eV on Fe. Its volume there is 1.3% smaller. Its gap on the k-mesh is then 1.97 eV. That gives a mean electronic permittivity of 5.54 and a static one of 34.1, with the lowest vibration at 13i cm⁻¹. That relaxation, and any run in PBEsol with phonons or Berry phases, count in this record's times, but not in its values."]}, "run_times": {"this_property": ["r²SCAN+U finite-difference Γ-point phonons with their ground state (20 atoms, 64 k-points, spin-polarised): 7.7 min on 16 vCPUs (Intel Xeon).", "r²SCAN+U single point with Berry-phase polarisation, 31 runs (20 atoms, 144 k-points, spin-polarised): 19 to 71 s each on 16 vCPUs, summing to 22 min.", "HSE06 single point (20 atoms, 24 k-points, spin-polarised): 27 s on 16 vCPUs (Intel Xeon).", "HSE06 DFPT permittivity and Born charges with their ground state (20 atoms, 24 k-points, further k-points of its own for the field's response, spin-polarised): 6.2 min on 32 vCPUs (Intel Xeon).", "PBEsol+U single point (20 atoms, 36 k-points, spin-polarised): 11 s on 4 vCPUs (AMD EPYC).", "PBEsol+U single point (20 atoms, 180 k-points, spin-polarised): 16 s on 16 vCPUs (AMD EPYC).", "PBEsol+U relaxation (20 atoms, 36 k-points, spin-polarised, 5 steps): 11 s on 16 vCPUs (AMD EPYC).", "PBEsol+U single point with band energies, 2 runs (20 atoms, 180 k-points, spin-polarised): 16 s (bands at 33 k-points) and 37 s (bands at 155 k-points) on 16 vCPUs (AMD EPYC).", "PBEsol+U DFPT Γ-point phonons, permittivity and Born charges with their ground state (20 atoms, 64 k-points, further k-points of its own for the field's response, spin-polarised): 3.0 min on 16 vCPUs (Intel Xeon).", "Together these used 12 vCPU-hours."]}}